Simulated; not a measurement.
{"formula": "Cu2AuGe", "space_group": "Pnma", "property": "electric field gradients and quadrupole couplings", "method": {"name": "r²SCAN", "program": "dft", "known_error": "These runs use's own PAW data, which differ from the ground state's."}, "notes": ["The gradients are for atoms at rest. Vzz is the tensor's principal value of largest size. A coupling is the size of eQVzz/h, for the isotope's tabulated quadrupole moment Q (Stone, IAEA, INDC(NDS)-0833, 2021). A site's number counts its element's sites in the structure's order.", "Spin–orbit coupling is left out, which can move the gradients at and beside Au. In our tests it moved some heavy elements' by next to nothing, and Bi's in Bi₂Se₃ by over half."], "caution": "Some of these results are doubtful; see the notes after them.", "values": {"sites": {"Cu1": {"Vzz_1e21_V_per_m2": 1.88, "asymmetry": 0.91, "isotope": "63Cu", "quadrupole_coupling_size_MHz": 10.0, "highest_NQR_line_MHz": 5.67}, "Cu2": {"Vzz_1e21_V_per_m2": -2.69, "asymmetry": 0.08, "isotope": "63Cu", "quadrupole_coupling_size_MHz": 14.3, "highest_NQR_line_MHz": 7.16}, "Au": {"Vzz_1e21_V_per_m2": 4.02, "asymmetry": 0.29, "Vzz_axis": "at 59° to its shortest bond (to Ge)", "isotope": "197Au", "quadrupole_coupling_size_MHz": 53.2, "highest_NQR_line_MHz": 27.0}, "Ge": {"Vzz_1e21_V_per_m2": -5.97, "asymmetry": 0.72, "isotope": "73Ge", "quadrupole_coupling_size_MHz": 28.3, "highest_NQR_line_MHz": 4.51}}}, "structure": {"cell": {"a": 5.109, "b": 4.308, "c": 10.582}, "sites": [["Cu", "4c", 0.0371, 0.25, 0.0708], ["Cu", "4c", 0.1332, 0.25, 0.8192], ["Au", "4c", 0.0368, 0.25, 0.3267], ["Ge", "4c", 0.183, 0.25, 0.5783]], "relaxed_in": "r²SCAN", "starting_structure": "a calculated one from the Alexandria database"}, "ground_state": {"method": "r²SCAN", "program": "dft", "energy_above_hull_meV_per_atom": 104, "magnetic_order": "none"}, "notes_on_the_results": {"notes": ["At Au, a coarser mesh of k-points changes the gradient by 19%.", "By Löwdin's projections in the DFT code, Au's d orbitals hold 9.66 electrons, and dxy + dx²−y² − (dxz + dyz)/2 − dz² is +0.01, with z along the axis of Vzz. These counts move charge from anions to cations, so they compare only between sites with like neighbours, and to about 0.03 electron. A positive imbalance makes Vzz more positive, but uneven p orbitals, which aren't counted, often outweigh it.", "The gradient at Au is less sure than the known error says. Those of linear gold(I) were 11 to 38% too small, and those of square-planar gold(III) up to 1.9 mm/s off, most of all where the measured one is near zero.", "At Cu1, Cu2 and Ge, a coarser mesh of k-points may change the gradient by up to a quarter, or by 0.04 × 10²¹ V/m² where it is small.", "Where the asymmetry is near 1, Vzz's sign and axis say little."]}, "run_times": {"this_property": ["r²SCAN single point with electric field gradients (16 atoms, 792 k-points): 3.0 min on 4 vCPUs (Intel Xeon).", "r²SCAN single point with electric field gradients on a coarser k-mesh as a check (16 atoms, 360 k-points): 28 s on 4 vCPUs (Intel Xeon).", "r²SCAN single point (16 atoms, 360 k-points): 33 s on 16 vCPUs (Intel Xeon).", "Together these used 23 vCPU-minutes."]}}